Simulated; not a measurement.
{"formula": "CdTe", "space_group": "F-43m", "property": "the elastic constants, and the bulk, shear and Young's moduli", "method": {"name": "small strains, starting from the crystal as relaxed in r²SCAN", "program": "VASP 6.6.1", "run_in": "r²SCAN", "as_run": ["VASP strained the relaxed crystal, in r²SCAN."], "in_general": "The cell is strained slightly along each independent direction, its atoms are relaxed, and the elastic constants are read from the stresses, in the ground state's own method and magnetic order. The moduli are Hill's means for a dense polycrystal at 0 K. They say how a perfect crystal gives at first, and nothing of when it yields or breaks. Our DFT code, VASP or ABINIT gives the forces and stresses, and our own scripts fit the constants to them. Outside our DFT code they also relax the atoms, and they correct VASP's stress for its cutoff."}, "notes": ["VASP strained the relaxed crystal, in r²SCAN."], "structure": {"cell": {"a": 6.554}, "sites": [["Cd", "4a", 0, 0, 0], ["Te", "4c", 0.25, 0.25, 0.25]], "relaxed_in": "r²SCAN", "starting_structure": "a measured one from the Crystallography Open Database"}, "values": {"bulk_modulus_in_GPa": 40, "shear_modulus_in_GPa": 14, "Young's_modulus_in_GPa": 38}, "notes_on_the_results": {"notes": ["Elastic constants in GPa (atoms relaxed under strains of about 1%): C₁₁ = 51.8, C₁₂ = 34.8, C₄₄ = 20.3.", "A polycrystal, by Hill's mean: bulk modulus 40.5 GPa, shear modulus 14.3 GPa, Young's modulus 38.4 GPa, Poisson's ratio 0.34."]}, "run_times": {"this_calculation": ["The learned potential PET-OMat, finite-difference Hessian to precondition DFT's relaxation, 2 runs (2 atoms): 7 s each on 4 vCPUs (AMD EPYC).", "VASP, r²SCAN relaxation in a fixed cell for the elastic constants, 2 runs (2 atoms, 7×7×7 k-mesh, 2 steps): 1.9 to 2.0 min each on 4 vCPUs (AMD EPYC).", "Together these used 17 vCPU-minutes."]}}